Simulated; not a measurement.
{"formula": "MgZr2Pt", "space_group": "P4mm", "property": "relaxed structure and formation energy", "method": {"name": "r²SCAN", "program": "our DFT code", "known_error": "On alloys and other crystals with few anions or none in our tests, it missed measured formation enthalpies by 0.05 eV per atom and volumes by 1.5% on average. Its competing phases and elements may have used any of our builds. Put on one zero, their energies agreed within 0.13 meV per atom in nine of ten, but about one magnetic run in fifty ended in another state."}, "notes": ["A learned potential took the relaxation's first steps, and DFT finished it. No distortion of lower symmetry was looked for, except any that an order of spins or orbitals brings, so the crystal may be unstable against one.", "The values with spin–orbit coupling rest on a further run, with no atom moved. All the others leave it out. In our tests on six compounds, our DFT code and VASP differed by 0.01 eV per atom on average in the coupling's effect on the formation energy.", "The hull is built from a list of measured and predicted phases of these elements, in the same method. Most of those were relaxed by a learned potential and then loosely by DFT, which in a few left the potential's cell as it was.", "In our tests the cohesive energies of 22 transition metals missed by 0.4 eV per atom on average, and a compound carries its elements' errors in proportion.", "The states at the Fermi level are averaged over about 0.1 eV.", "A label such as Zr1 counts that element's sites, in the structure's order.", "The formation energy is relative to hcp Mg, ω-Zr (lower in r²SCAN than its usual form) and fcc Pt.", "Our list of phases has no other structure of this formula, so none was compared."], "values": {"formation_energy_eV_per_atom": -0.558, "energy_above_hull_meV_per_atom": 89, "cohesive_energy_eV_per_atom": 5.25, "band_gap_eV": 0.0, "states_at_fermi_level_per_eV_per_atom": 0.47, "unenhanced_sommerfeld_coefficient_mJ_per_K2_per_mol_of_atoms": 1.12, "density_g_per_cm3": 8.27, "volume_Å3_per_atom": 20.17, "magnetic_order": "none", "formation_energy_with_spin_orbit_eV_per_atom": -0.543, "band_gap_with_spin_orbit_eV": 0.0, "states_at_fermi_level_with_spin_orbit_per_eV_per_atom": 0.47, "dimensions_of_bonding": 3, "is_polar": true, "nearest_neighbours_Å": {"Mg–Pt": 2.81, "Zr–Pt": 2.81, "Zr–Zr": 3.13}, "neighbours": {"Mg": "4 Pt at 2.81 Å, 5 Zr (1 at 3.07 and 4 at 3.19 Å) and 4 Mg at 3.33 Å", "Zr1": "4 Pt at 2.81 Å, 1 Mg at 3.07 Å and 8 Zr (4 at 3.13 and 4 at 3.33 Å)", "Zr2": "8 Zr (4 at 3.13 and 4 at 3.33 Å) and 4 Mg at 3.19 Å", "Pt": "4 Mg at 2.81 Å and 4 Zr at 2.81 Å"}, "shortest_distances_of_other_pairs_Å": {"Pt–Pt": 3.33}, "lowest_mixture_of_other_formulas": [{"formula": "MgZrPt", "space_group": "Pnma", "share_of_atoms": 0.75, "formation_energy_eV_per_atom": -0.863, "structure_is_by_analogy": true}, {"formula": "Zr", "share_of_atoms": 0.25}], "energy_above_that_mixture_meV_per_atom": 89}, "structure": {"cell": {"a": 3.329, "c": 7.278}, "sites": [["Mg", "1a", 0, 0, 0], ["Zr", "1a", 0, 0, 0.4221], ["Zr", "1b", 0.5, 0.5, 0.7051], ["Pt", "1b", 0.5, 0.5, 0.211]], "relaxed_in": "r²SCAN", "before_relaxation": {"source": "a calculated one from the Alexandria database", "space_group": "P4mm", "cell": {"a": 3.332, "c": 7.33}, "sites": [["Mg", "1a", 0, 0, 0], ["Zr", "1a", 0, 0, 0.4254], ["Zr", "1b", 0.5, 0.5, 0.7071], ["Pt", "1b", 0.5, 0.5, 0.2106]]}}, "notes_on_the_results": {"notes": ["No lower state came from starting with parallel or opposed spins."]}, "run_times": {"relaxation_and_ground_state": ["The learned potential PET-MAD, first guess at the structure, which DFT may not use (4 atoms): 10 s on 4 vCPUs (Intel Xeon).", "Our DFT code, r²SCAN single point, 11 runs: from 7 s (4 atoms, 384 k-points, light settings) to 21 s (8 atoms, 192 k-points, spin-polarised, light settings) on 4 vCPUs (AMD EPYC), summing to 2.3 min.", "Our DFT code, r²SCAN relaxation (4 atoms, 486 k-points, 5 steps): 15 s on 4 vCPUs (AMD EPYC).", "Our DFT code, r²SCAN relaxation (4 atoms, 2,700 k-points, 6 steps): 14 s on 16 vCPUs (AMD EPYC).", "Our DFT code, r²SCAN single point with band energies (4 atoms, 576 k-points, bands at 234 k-points): 18 s on 4 vCPUs (AMD EPYC).", "Our DFT code, r²SCAN single point with density of states (4 atoms, 1,728 k-points): 22 s on 4 vCPUs (AMD EPYC).", "Our DFT code, r²SCAN+SOC single point with density of states (4 atoms, 1,728 k-points): 19 s on 16 vCPUs (AMD EPYC).", "Together these used 22 vCPU-minutes."]}}